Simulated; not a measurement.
{"formula": "Sc6RuSn2", "space_group": "P-62m", "property": "magnetic ground state among collinear orders", "method": {"name": "r²SCAN", "program": "dft", "known_error": "On metals with no moment on V to Ni or in an f shell in our tests, it told rightly whether a magnet has a net moment or is an antiferromagnet in 4 of 7, gave moments to 7 of 18 that have no magnetic order, and made weak magnets' moments several times too large. Its competing phases and elements may have used any of our builds. Put on one zero, their energies agreed within 0.13 meV per atom in nine of ten, but about one magnetic run in fifty ended in another state."}, "notes": ["The moments are spins alone, and a site's is that within a sphere whose radius is about 0.4 of its atom's shortest bond.", "A label such as Sc1 counts that element's sites, in the structure's order.", "The values with spin–orbit coupling rest on a further run, with no atom moved and the spins started along c. All the others leave it out.", "The polarisation is averaged over about 0.1 eV."], "caution": "Some of these results are doubtful; see the notes after them.", "values": {"magnetic_order": "ferromagnetic", "kind_of_order_is_decided_in_this_method": true, "net_moment_μB_per_formula_unit": 0.97, "magnetisation_T": 0.056, "site_moments_μB": {"Sc1": 0.13, "Sc2": 0.08, "Ru": -0.09}, "spin_polarisation_at_fermi_level_percent": 33, "with_spin_orbit": {"net_spin_moment_μB_per_formula_unit": 1.01}, "without_it_on_the_same_k_points": {"net_spin_moment_μB_per_formula_unit": 1.01}, "list_of_orders": [{"order": "parallel spins", "energy_meV_per_magnetic_atom": 0}, {"order": "no moments", "energy_meV_per_magnetic_atom": 4.2}]}, "structure": {"cell": {"a": 7.662, "c": 3.987}, "sites": [["Sc", "3f", 0.3982, 0, 0], ["Sc", "3g", 0.7622, 0, 0.5], ["Ru", "1a", 0, 0, 0], ["Sn", "2d", "1/3", "2/3", 0.5]], "relaxed_in": "r²SCAN", "starting_structure": "a calculated one from the Alexandria database"}, "ground_state": {"method": "r²SCAN", "program": "dft", "energy_above_hull_meV_per_atom": 32}, "notes_on_the_results": {"notes": ["By their coarse meshes of k-points, the list's energies can be several meV off.", "DFT often gives a metal weak moments that the real one lacks, so this one's may not be real.", "This is the lowest state found from seven collinear starts. The list's distances and energies, per Sc or Ru atom, are from rougher runs with fewer k-points, on the structure relaxed from parallel spins. With the full k-points, and relaxed only where that promised a gain, the best other state lies 4.3 meV per Sc or Ru atom higher."]}}